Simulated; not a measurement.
{"formula": "CeRh", "space_group": "Cmcm", "property": "optical response and colour of a metal", "method": {"name": "r²SCAN", "program": "dft", "known_error": "In our tests on 21 metals, its reflectance near 633 nm missed the measured one by 4 percentage points in the median, but by 19 to 28 in copper, TiN and AuAl₂, and in an earlier test by 38 in VN."}, "notes": ["The spectrum is that of independent particles, without local fields or spin–orbit coupling. The free electrons' damping isn't calculated, but taken as 0.1 eV. The transitions between bands are smeared by 0.1 eV, and their lifetimes, which would smooth peaks and dips, are left out.", "A reflectance is a flat surface's at normal incidence, and the colour is that of its mirror reflection in daylight. They and ε are means over polarisations. The film is free-standing and has that mean ε, and the sunlight is AM1.5G. The sphere is far smaller than the wavelength, and a value for a range is a mean over photon energy. The dip is the lowest clear local minimum from 390 to 750 nm, and its place is only rough.", "These are the figures of the magnetic order that is given, and can change much with that order. The plasma energy and colour can be far off if the moments are false. Correlation, which makes the electrons of a narrow f band heavier, is left out, so the real plasma energies are probably lower. r²SCAN misplaces the f levels of Ce, so the transitions from or to them are unreliable.", "The lowest plasmon is taken as the first energy at which ε₁ rises through zero with an ε₂ under 2, or under 5 if that zero is sharp. The strongest peak of energy loss can lie far higher. Over 8 eV ε₁ often grazes zero, so the plasmon can be many eV wide, and another zero could have counted. Its energy hasn't been tested against measurement.", "The remaining notes are on the crystal's structure and ground state.", "r²SCAN leaves the 4f electron of trivalent Ce at the Fermi level, which can make an insulator a metal. A partly filled 4f shell has several states in r²SCAN, and a calculation can end in one that is up to 0.1 eV per atom above the lowest."], "caution": "The crystal's structure or ground state is in some doubt; see the notes after the results.", "values": {"unscreened_plasma_energy_of_free_electrons_eV": 3.69, "least_unscreened_plasma_energy_over_polarisations_eV": 3.33, "polarisation_of_plasmon_and_onset": "along c", "lowest_plasmon_eV": 11.67, "interband_onset_eV": null, "reflectance_percent": {"450 nm": 57, "550 nm": 53, "633 nm": 53, "650 nm": 52}, "permittivity_at_633_nm": {"ε1": 8.2, "ε2": 24}, "dip_in_reflectance": {"wavelength_nm": 670, "reflectance_percent": 52}, "interband_ε2": {"0.5 eV": 42, "0.75 eV": 37, "1 eV": 37, "1.25 eV": 33, "1.5 eV": 29, "2 eV": 24, "3 eV": 23, "5 eV": 8.4}, "colour_CIELAB": {"L*": 78, "a*": 0, "b*": -4, "C*": 4}, "sunlight_absorbed_by_an_opaque_piece_percent": 43, "daylight_through_a_10_nm_film_percent": 17, "width_of_hyperbolic_range_eV": 0.0, "absorption_of_a_small_sphere_in_water_um2_per_um3": {"400 to 700 nm": 9.8, "700 to 1350 nm": 4.5}, "mean_interband_ε2_from_800_to_2500_nm": 35}, "structure": {"cell": {"a": 3.818, "b": 11.509, "c": 3.941}, "sites": [["Ce", "4c", 0, 0.1368, 0.25], ["Rh", "4c", 0, 0.4035, 0.25]], "relaxed_in": "r²SCAN", "starting_structure": "a calculated one from the Materials Project"}, "ground_state": {"method": "r²SCAN", "program": "dft", "energy_above_hull_meV_per_atom": 0, "magnetic_order": "ferromagnetic", "kind_of_order_is_decided_in_this_method": false}, "notes_on_the_results": {"notes": ["The free electrons' plasma energy is 3.69 eV (3.7 along a, 3.3 along b and 4.0 along c). The plasmon is given for light polarised along c, where the crystal conducts best. That polarisation's ε₁ first rises through zero at 0.62 eV, but with an ε₂ of 51 that is too damped to count as a plasmon. The lowest zero that is sharp, or has little loss, is the plasmon at 11.67 eV.", "For light polarised along c, the ε₂ of the transitions between bands is already over 1 at 0.3 eV, the lowest energy that is looked at, so no onset is given. A clear window, in which it stays under 1 just above the plasmon, is looked for only where the plasmon lies under 5 eV.", "At 633 nm, depending on the polarisation, it reflects 54% along a, 49% along b and 55% along c, a contrast of 6 points.", "The absorption of a small sphere of it in water has no strong, clear peak between 0.5 and 5 eV, but rises to 60 μm² per μm³ by 5 eV. The sphere's plasmon needs ε₁ near −3.5 and a small ε₂.", "From 2.67 eV to 2.99 eV, ε₁ is negative for one polarisation and positive for another, and that is the widest of several such stretches. But to count as hyperbolic it has to be larger in size than ε₂ in both, and no such range is 0.05 eV wide. Within that stretch it comes nearest at 2.75 eV, where ε is −0.83 + 28i along a, 0.52 + 18i along b and 0.28 + 34i along c.", "The remaining notes are on the crystal's structure and ground state.", "One compound that might be among its lowest competing phases, Ce₅Rh₄ (from the Materials Project, space group Pnma, with 36 atoms in its primitive cell), went uncalculated, so the energy above the hull may be too low.", "The magnetic order is undecided, since the lowest states are too close to rank with confidence. DFT often gives a metal weak moments that the real one lacks, so this one's may not be real."]}, "run_times": {"this_property": ["r²SCAN single point with independent-particle optics (4 atoms, 2,376 k-points, 60 empty bands, spin-polarised): 9.5 min on 16 vCPUs (AMD EPYC)."]}}